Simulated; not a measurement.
{"formula": "SrZr3N4", "space_group": "R-3m", "property": "orbital make-up of the electronic states", "method": {"name": "r²SCAN, with Löwdin's projections of the states", "program": "our DFT code", "known_error": "In our tests on 61 crystals, our DFT code and VASP agreed within 0.05 eV on a centre and 1 point on a share nine times in ten, but another choice of orbitals often changes a share by 10 to 60% of itself, and typically moves a centre by 0.1 eV, or by 0.3 for an early metal's d and 0.7 for a metal's p."}, "notes": ["Our DFT code projects the states on free atoms' orbitals, made orthogonal by Löwdin's method, and our own script averages over energy, so counts and shares are approximate.", "A shell's centre is the mean energy of the middle 80% of its filled states, over all its element's atoms, and its marks are the means around their 10% and 90% points. Its count includes its share of the bonds, so a formally empty shell has one too.", "What a shell has below the lowest energy that is counted, as in the 2s bands of N, O and F, is left out, so its count can be short.", "Energies are from the Fermi level, and states are counted down to −12 eV. A shell may have gaps between its marks, so its centre is a mean and needn't be a level. Weight in a distant band can pull a mark far out, and the centre too.", "Densities of states are of both spins, and are converged to about 5%, except beside narrow peaks and in dips. Those at the Fermi level are averaged over about 0.1 eV, so beside a steep edge they take in its tail.", "The rest of the states lies in shells that aren't named, such as most elements' outer s, or in no orbital, as between the atoms. Most metals' empty p shells aren't projected on, so their neighbours' counts and shares take in part of that weight.", "The empty d shell of Sr is projected on for the shares, and not for the counts.", "The d shell of Sr is wide enough to take in part of the neighbours' states, so its weight at the Fermi level can be too high."], "values": {"filled_shells": {"Zr 4d": {"electrons_per_atom": 2.3, "centre_eV": -4.27, "lower_mark_eV": -6.2, "upper_mark_eV": -0.7}, "N 2p": {"electrons_per_atom": 4.3, "centre_eV": -4.41, "lower_mark_eV": -6.1, "upper_mark_eV": -2.9}}, "states_at_the_fermi_level_per_eV_per_atom": 0.21, "mean_states_per_eV_per_atom_in_ranges_from_the_fermi_level": {"−1.5 to 0 eV": 0.15, "−0.3 to 0 eV": 0.22, "0 to 0.3 eV": 0.28, "0 to 1.5 eV": 0.34}, "shares_at_the_fermi_level_percent": {"Zr 4d": 66, "N 2p": 17, "Sr 4d": 13, "the rest": 4}, "states_at_the_fermi_level_per_eV_per_atom_of_its_element": {"Sr 4d": 0.22, "Zr 4d": 0.38, "N 2p": 0.074}}, "structure": {"cell": {"a": 3.297, "c": 33.689}, "sites": [["Sr", "3a", 0, 0, 0], ["Zr", "3b", 0, 0, 0.5], ["Zr", "6c", 0, 0, 0.2457], ["N", "6c", 0, 0, 0.1275], ["N", "6c", 0, 0, 0.3866]], "relaxed_in": "r²SCAN", "starting_structure": "a calculated one, made by putting other elements into a structure from the Materials Project or the Crystallography Open Database and relaxing it with the learned potential PET-OMat"}, "ground_state": {"method": "r²SCAN", "program": "our DFT code", "energy_above_hull_meV_per_atom": 8, "magnetic_order": "none"}, "notes_on_the_results": {"notes": ["Within 1.5 eV of the Fermi level the density of states, per eV and atom and averaged over about 0.1 eV, is highest (0.45) at the upper end of that range. Within 1.5 eV of the Fermi level it is lowest (0.074) at the lower end of that range."]}, "run_times": {"this_property": ["Our DFT code, r²SCAN single point with density of states, 2 runs (8 atoms, 12×12×12 k-mesh, 23×23×23 k-mesh for the density of states): 32 to 39 s each on 16 vCPUs (AMD EPYC).", "Of these, the runs added for the analysis of the shells (methods run: r²SCAN) used 8.5 vCPU-minutes.", "Of these, the runs added for the analysis of the Fermi level (methods run: r²SCAN) used 10 vCPU-minutes.", "A calculation may also rest on runs that weren't added for it."]}}